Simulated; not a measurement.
{"series": "infrared bands: on α-cristobalite SiO₂(101) with 4.9 single silanols per nm²: first HfL₄ binds at O–H and loses L as HL; and in this step H₂O replaces the grafted group's L with OH, releasing HL", "what_changes": "the ligand L", "about": "These values are gathered from the members' own records, and the series may have further members that aren't given here. A pair of members is compared in the methods that have both. The methods disagree on it if two put it in opposite orders, each by more than any stated margin, and it's otherwise too close to tell if one is within that margin. Signs are counted likewise. A percentage is null where the mean size is within the margin. Agreement between methods doesn't show that they're right.", "quantities": [{"quantity": "the harmonic wavenumber of the mean O–H stretch of OH on A, after the step, in cm⁻¹", "methods_and_checks": ["Plane-wave PAW DFT on slabs in VASP 6.6.1, with each method's force constants at its own minimum, for the atoms around the named group alone. In the quantity's name, M stands for an added group's central atom, A for one of the face's own atoms other than C, N, O or a chalcogen, and Hal for a halogen. A mean is over r²SCAN+rVV10's modes of that motion, by our code's assignment, whatever their phase or intensity, so neither it nor a highest mode need be where a member's band peaks. The other methods' modes are matched to those. Anharmonicity, which these values lack, lowers a stretch of H by about 4%, or more if it's hydrogen-bonded. Against 27 measured bands of groups on oxides and nitrides, mostly as powders or films, r²SCAN+rVV10's wavenumbers (with anharmonicity for stretches of H, and otherwise harmonic) are a median 1.5% off, or 27 cm⁻¹, with 11 too high. 25 are within 6%, and the worst is 9% off. Of 24 differences of 20 cm⁻¹ or more between like bands, 19 have the right sign, and their median error is 60%. 2 more measured bands couldn't be matched with a calculated one. 1 hadn't finished, and couldn't turn the verdict. That missed our marks, which were a median of 2.5%, nine in ten within 6%, four signs in five, and differences to 50%."], "members": [{"member": "Br", "note": "Here it's the mean O–H stretch of OH on Si.", "r²SCAN+rVV10": 3794.0, "rev-vdW-DF2": 3653.0, "PBEsol": 3609.0}, {"member": "Cl", "note": "Here it's the mean O–H stretch of OH on Si.", "r²SCAN+rVV10": 3799.0, "rev-vdW-DF2": 3657.0, "PBEsol": 3670.0}, {"member": "I", "note": "Here it's the mean O–H stretch of OH on Si.", "r²SCAN+rVV10": 3814.0, "rev-vdW-DF2": 3665.0, "PBEsol": 3623.0}], "agreement": {"margin": 10.0, "all methods": {"on_each_member's_sign": {"agree": 3, "disagree": 0}, "on_each_pair's_order": {"agree": 1, "disagree": 1, "too_close_to_tell": 1}}, "rev-vdW-DF2 against r²SCAN+rVV10": {"on_each_member's_sign": {"agree": 3, "disagree": 0}, "on_each_pair's_order": {"agree": 1, "disagree": 0, "too_close_to_tell": 2}, "mean_difference": -144.0, "mean_absolute_difference_as_percent_of_the_mean_size": 3.8, "mean_absolute_difference_in_changes_between_members_as_percent_of_their_mean_size": 40.0}, "PBEsol against r²SCAN+rVV10": {"on_each_member's_sign": {"agree": 3, "disagree": 0}, "on_each_pair's_order": {"agree": 1, "disagree": 1, "too_close_to_tell": 1}, "mean_difference": -168.0, "mean_absolute_difference_as_percent_of_the_mean_size": 4.4, "mean_absolute_difference_in_changes_between_members_as_percent_of_their_mean_size": 310.0}}}, {"quantity": "the harmonic wavenumber of the mean O–H stretch of OH on A and M, after the step, in cm⁻¹", "methods_and_checks": ["Plane-wave PAW DFT on slabs in VASP 6.6.1, with each method's force constants at its own minimum, for the atoms around the named group alone. In the quantity's name, M stands for an added group's central atom, A for one of the face's own atoms other than C, N, O or a chalcogen, and Hal for a halogen. A mean is over r²SCAN+rVV10's modes of that motion, by our code's assignment, whatever their phase or intensity, so neither it nor a highest mode need be where a member's band peaks. The other methods' modes are matched to those. Anharmonicity, which these values lack, lowers a stretch of H by about 4%, or more if it's hydrogen-bonded. Against 27 measured bands of groups on oxides and nitrides, mostly as powders or films, r²SCAN+rVV10's wavenumbers (with anharmonicity for stretches of H, and otherwise harmonic) are a median 1.5% off, or 27 cm⁻¹, with 11 too high. 25 are within 6%, and the worst is 9% off. Of 24 differences of 20 cm⁻¹ or more between like bands, 19 have the right sign, and their median error is 60%. 2 more measured bands couldn't be matched with a calculated one. 1 hadn't finished, and couldn't turn the verdict. That missed our marks, which were a median of 2.5%, nine in ten within 6%, four signs in five, and differences to 50%."], "members": [{"member": "Br", "note": "Here it's the mean O–H stretch of OH on Hf and Si.", "r²SCAN+rVV10": 3745.0, "rev-vdW-DF2": 3628.0, "PBEsol": 3592.0}, {"member": "Cl", "note": "Here it's the mean O–H stretch of OH on Hf and Si.", "r²SCAN+rVV10": 3700.0, "rev-vdW-DF2": 3584.0, "PBEsol": 3578.0}], "agreement": {"margin": 10.0, "all methods": {"on_each_member's_sign": {"agree": 2, "disagree": 0}, "on_each_pair's_order": {"agree": 1, "disagree": 0}}, "rev-vdW-DF2 against r²SCAN+rVV10": {"on_each_member's_sign": {"agree": 2, "disagree": 0}, "on_each_pair's_order": {"agree": 1, "disagree": 0}, "mean_difference": -116.0, "mean_absolute_difference_as_percent_of_the_mean_size": 3.1, "mean_absolute_difference_in_changes_between_members_as_percent_of_their_mean_size": 2.2}, "PBEsol against r²SCAN+rVV10": {"on_each_member's_sign": {"agree": 2, "disagree": 0}, "on_each_pair's_order": {"agree": 1, "disagree": 0}, "mean_difference": -138.0, "mean_absolute_difference_as_percent_of_the_mean_size": 3.7, "mean_absolute_difference_in_changes_between_members_as_percent_of_their_mean_size": 68.9}}}, {"quantity": "the harmonic wavenumber of the mean O–H stretch of OH on M, after the step, in cm⁻¹", "methods_and_checks": ["Plane-wave PAW DFT on slabs in VASP 6.6.1, with each method's force constants at its own minimum, for the atoms around the named group alone. In the quantity's name, M stands for an added group's central atom, A for one of the face's own atoms other than C, N, O or a chalcogen, and Hal for a halogen. A mean is over r²SCAN+rVV10's modes of that motion, by our code's assignment, whatever their phase or intensity, so neither it nor a highest mode need be where a member's band peaks. The other methods' modes are matched to those. Anharmonicity, which these values lack, lowers a stretch of H by about 4%, or more if it's hydrogen-bonded. Against 27 measured bands of groups on oxides and nitrides, mostly as powders or films, r²SCAN+rVV10's wavenumbers (with anharmonicity for stretches of H, and otherwise harmonic) are a median 1.5% off, or 27 cm⁻¹, with 11 too high. 25 are within 6%, and the worst is 9% off. Of 24 differences of 20 cm⁻¹ or more between like bands, 19 have the right sign, and their median error is 60%. 2 more measured bands couldn't be matched with a calculated one. 1 hadn't finished, and couldn't turn the verdict. That missed our marks, which were a median of 2.5%, nine in ten within 6%, four signs in five, and differences to 50%."], "members": [{"member": "Cl", "note": "Here it's the mean O–H stretch of OH on Hf.", "r²SCAN+rVV10": 3805.0, "rev-vdW-DF2": 3683.0, "PBEsol": 3700.0}, {"member": "I", "note": "Here it's the mean O–H stretch of OH on Hf.", "r²SCAN+rVV10": 3806.0, "rev-vdW-DF2": 3690.0, "PBEsol": 3701.0}, {"member": "OMe", "note": "Here it's the mean O–H stretch of OH on Hf.", "r²SCAN+rVV10": 3814.0, "rev-vdW-DF2": 3693.0, "PBEsol": 3716.0}], "agreement": {"margin": 10.0, "all methods": {"on_each_member's_sign": {"agree": 3, "disagree": 0}, "on_each_pair's_order": {"agree": 0, "disagree": 0, "too_close_to_tell": 3}}, "rev-vdW-DF2 against r²SCAN+rVV10": {"on_each_member's_sign": {"agree": 3, "disagree": 0}, "on_each_pair's_order": {"agree": 0, "disagree": 0, "too_close_to_tell": 3}, "mean_difference": -120.0, "mean_absolute_difference_as_percent_of_the_mean_size": 3.1, "mean_absolute_difference_in_changes_between_members_as_percent_of_their_mean_size": null}, "PBEsol against r²SCAN+rVV10": {"on_each_member's_sign": {"agree": 3, "disagree": 0}, "on_each_pair's_order": {"agree": 0, "disagree": 0, "too_close_to_tell": 3}, "mean_difference": -103.0, "mean_absolute_difference_as_percent_of_the_mean_size": 2.7, "mean_absolute_difference_in_changes_between_members_as_percent_of_their_mean_size": null}}}, {"quantity": "the harmonic wavenumber of the mean O–H stretch of hydrogen-bonded OH on A, after the step, in cm⁻¹", "methods_and_checks": ["Plane-wave PAW DFT on slabs in VASP 6.6.1, with each method's force constants at its own minimum, for the atoms around the named group alone. In the quantity's name, M stands for an added group's central atom, A for one of the face's own atoms other than C, N, O or a chalcogen, and Hal for a halogen. A mean is over r²SCAN+rVV10's modes of that motion, by our code's assignment, whatever their phase or intensity, so neither it nor a highest mode need be where a member's band peaks. The other methods' modes are matched to those. Anharmonicity, which these values lack, lowers a stretch of H by about 4%, or more if it's hydrogen-bonded. Against 27 measured bands of groups on oxides and nitrides, mostly as powders or films, r²SCAN+rVV10's wavenumbers (with anharmonicity for stretches of H, and otherwise harmonic) are a median 1.5% off, or 27 cm⁻¹, with 11 too high. 25 are within 6%, and the worst is 9% off. Of 24 differences of 20 cm⁻¹ or more between like bands, 19 have the right sign, and their median error is 60%. 2 more measured bands couldn't be matched with a calculated one. 1 hadn't finished, and couldn't turn the verdict. That missed our marks, which were a median of 2.5%, nine in ten within 6%, four signs in five, and differences to 50%."], "members": [{"member": "Cl", "note": "Here it's the mean O–H stretch of hydrogen-bonded OH on Si.", "r²SCAN+rVV10": 3408.0, "rev-vdW-DF2": 3277.0, "PBEsol": 3144.0}, {"member": "I", "note": "Here it's the mean O–H stretch of hydrogen-bonded OH on Si.", "r²SCAN+rVV10": 3489.0, "rev-vdW-DF2": 3323.0, "PBEsol": 3013.0}], "agreement": {"margin": 10.0, "all methods": {"on_each_member's_sign": {"agree": 2, "disagree": 0}, "on_each_pair's_order": {"agree": 0, "disagree": 1}}, "rev-vdW-DF2 against r²SCAN+rVV10": {"on_each_member's_sign": {"agree": 2, "disagree": 0}, "on_each_pair's_order": {"agree": 1, "disagree": 0}, "mean_difference": -148.0, "mean_absolute_difference_as_percent_of_the_mean_size": 4.3, "mean_absolute_difference_in_changes_between_members_as_percent_of_their_mean_size": 43.2}, "PBEsol against r²SCAN+rVV10": {"on_each_member's_sign": {"agree": 2, "disagree": 0}, "on_each_pair's_order": {"agree": 0, "disagree": 1}, "mean_difference": -370.0, "mean_absolute_difference_as_percent_of_the_mean_size": 10.7, "mean_absolute_difference_in_changes_between_members_as_percent_of_their_mean_size": 261.7}}}]}